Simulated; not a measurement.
{"film": "amorphous In–Zn oxide (In:Zn = 5:1)", "defect": "an oxygen vacancy", "method": "Plane-wave PAW DFT in VASP 6.6.1, with the potentials In_d, Ga_d_GW, Zn, O and H, at 450 eV, in a periodic amorphous cell of about 72 metal atoms, made self-consistent at the one k-point (¼, ¼, ¼). Each run begins with a rough one in PBEsol, which in a charged cell gives a BRMIX warning, as it starts from neutral atoms. Every run is a single point at a structure that r²SCAN relaxed in our DFT code, in a cell that a learned potential had quenched. A defect's structure is a minimum from a search about one site. It needn't be the lowest there, nor its charge the stable one. The cell has one defect for about 100 O, and a uniform background cancels any charge. Its O are matched to the perfect film's by the least movement, which also names any vacant site, and a distance from the defect is from the nearest of that site and its H. The O K edge is the absorption of X-rays by one O's 1s electron, in the dipole approximation, as the mean of three polarisations. The cell is made self-consistent, without spin, with a whole 1s electron or half of one taken from that O and from the cell, in the meta-GGA r²SCAN or LAK. With that density held, the empty levels are found at four special k-points. A line's energy is its level, plus the cost in total energy of the whole hole in the same functional, plus one constant for each method, which puts crystalline ZnO's highest peak at 537.6 eV, the median of seven published spectra, which span 1.1 eV. Lines are Gaussians, 1 eV wide at half height, and there are no vibrations or excitations of a second electron. Everything is for 528 to 548 eV. The edge is where the cross-section first reaches 0.25 Mb, the mean energy is weighted by it, and a peak is a maximum that stands out by 3% of the highest. An initial-state shift is the depth of r²SCAN's 1s level with no hole, less the mean in the perfect cell. For that, the levels of the half of the atoms that lie furthest from the defect are aligned with the perfect cell's. The O is the hydroxyl's, or at a vacancy the one within 4 Å whose level the vacancy changes most, up or down. It's compared with the O at the same site of the perfect film. A film's spectrum would be the mean over all its O. The initial-state shifts aren't corrected for the charged defect's periodic images or background. In, Ga and Zn count as bonded to O within 2.65, 2.35 and 2.5 Å, and to H within 2.45, 2.2 and 2.25, and H to O within 1.3.", "film's_making": "The film is modelled by 7 cubic, periodic and stoichiometric cells of 174 atoms, with no surface and no hydrogen of their own. A learned potential cooled each from a melt, at 30 K/ps from 1,900 to 700 K, at no pressure. Most compositions were cooled more slowly, but those like this one then tend to crystallise. 1 more of this film's cells was dropped for beginning to crystallise. r²SCAN relaxed the cells to zero pressure, though a cube keeps a shear stress of about 1 GPa, and aged them: it put a vacancy (neutral, and +2) or a proton at each O, or a hydride beside each metal atom, relaxed, undid that and relaxed again, and kept any form that was over 0.04 eV lower with no O–O or metal–metal bond. A wider search can still find lower ones. A sputtered or ALD film isn't made so, and its structure may differ.", "known_errors": "At three sites in r²SCAN with a whole hole, a 3×3×3 mesh in place of the four k-points changed the cross-section by 1% on average, and moved the edge and peaks by at most 0.1 eV, though a faint peak can come or go. No larger cell was tried, and no second code has repeated a spectrum.", "lab_check": "Six measured peaks of crystalline β-Ga₂O₃, In₂O₃ and Mg(OH)₂ were compared with our nearest ones. On the scale that we had fixed beforehand, from the highest peaks of ZnO and MgO, r²SCAN's with a whole hole were 1.0 eV off on average, or 30% of the peaks' spacing, which misses our bar of 15%. That matched different peaks of MgO, so after seeing the spectra we set the scale here on ZnO alone. On it the miss is 0.5 eV (15%) with a whole hole in either functional, which is no fresh test. Half a hole does as well on the oxides, but gives no separate first peak in the hydroxide. The heights weren't checked, and we found no measured spectrum of a film like these or of a defect.", "series": "O K edges: oxygen vacancies in amorphous In–Zn oxide (In:Zn = 5:1)", "cell": {"name": "cell 7, site 167", "atoms_with_no_defect": "In60 Zn12 O102", "side_Å": 13.26, "film's_density_g/cm³": 6.63}, "charge": "+2", "metals_about_the_vacant_site_in_the_perfect_film": "In3Zn", "atoms_within_4_Å_of_the_defect_or_described_below,_by_their_numbers_in_this_cell,_xyz_in_Å": "the vacant site: 0.00 0.00 0.00; O 132: -1.35 1.02 -1.00; Zn 61: -2.06 0.17 0.51; O 81: -1.28 -1.89 0.28; In 59: 1.05 0.56 2.11; O 160: 1.92 1.50 0.18; In 9: 0.53 -2.36 -0.70; In 43: 0.42 2.25 -1.17; O 74: -0.77 1.49 1.96; O 164: 2.13 -1.33 -1.60; In 58: -1.47 -0.10 -2.74; O 148: -0.77 -2.05 -2.41; O 82: 0.52 1.31 -3.03; O 84: -0.13 -1.04 3.22; In 25: 3.34 0.01 -0.71; O 104: -2.67 -0.34 2.28; O 152: 2.80 -0.42 2.17; O 126: 1.59 -3.10 1.08; In 5: -1.70 -2.34 2.32; O 105: -0.63 3.85 -0.24; In 53: -2.96 -2.48 -1.00; O 149: -3.91 -0.79 -0.02", "O": "atom 74", "is": "the most changed O within 4 Å", "neighbours_(and_how_many_O_each_metal_has)": "In at 2.04 Å (5 O), In at 2.12 Å (5 O), In at 2.27 Å (6 O), Zn at 2.35 Å (5 O)", "from_the_defect_Å": 2.58, "in_the_perfect_film": "In at 2.06 Å (5 O), In at 2.07 Å (6 O), In at 2.15 Å (6 O)", "moved_from_there_Å": 0.25, "initial-state_shift_in_r²SCAN_eV": 0.18, "of_which_the_change_from_the_perfect_film_eV": 0.59, "absorption_in_the_perfect_film": {"cross-section_in_Mb_at_every_0.5_eV_from_528_eV": {"r²SCAN, whole hole": "0.00 0.00 0.00 0.01 0.03 0.08 0.16 0.29 0.46 0.74 1.11 1.14 0.79 0.52 0.45 0.50 0.58 0.70 0.69 0.62 0.58 0.57 0.56 0.58 0.60 0.59 0.55 0.50 0.43 0.37 0.33 0.32 0.34 0.33 0.32 0.32 0.31 0.31 0.34 0.37 0.38", "r²SCAN, half a hole": "0.00 0.00 0.01 0.03 0.07 0.13 0.21 0.29 0.41 0.72 1.16 1.23 0.90 0.65 0.60 0.59 0.69 0.82 0.82 0.75 0.71 0.67 0.64 0.65 0.73 0.76 0.74 0.67 0.54 0.43 0.40 0.40 0.40 0.39 0.37 0.35 0.33 0.36 0.39 0.41 0.40", "LAK, whole hole": "0.00 0.00 0.00 0.01 0.03 0.09 0.17 0.29 0.47 0.77 1.12 1.11 0.75 0.51 0.45 0.49 0.58 0.68 0.64 0.57 0.55 0.54 0.53 0.55 0.57 0.55 0.52 0.49 0.43 0.36 0.33 0.33 0.35 0.33 0.32 0.32 0.31 0.31 0.35 0.38 0.38"}, "peaks_in_eV_(and_Mb)": {"r²SCAN, whole hole": "533.3 (1.20), 536.7 (0.71), 540.1 (0.61)", "r²SCAN, half a hole": "533.3 (1.27), 536.7 (0.84), 540.4 (0.76)", "LAK, whole hole": "533.2 (1.18), 536.6 (0.68)"}, "edge_eV": {"r²SCAN, whole hole": 531.37, "r²SCAN, half a hole": 531.26, "LAK, whole hole": 531.34}, "mean_energy_eV": {"r²SCAN, whole hole": 538.29, "r²SCAN, half a hole": 538.37, "LAK, whole hole": 538.28}}, "absorption_with_the_defect": {"cross-section_in_Mb_at_every_0.5_eV_from_528_eV": {"r²SCAN, whole hole": "0.00 0.00 0.00 0.01 0.03 0.10 0.22 0.39 0.58 0.73 0.94 1.08 0.96 0.69 0.50 0.51 0.57 0.61 0.65 0.68 0.65 0.53 0.47 0.50 0.51 0.54 0.61 0.61 0.51 0.39 0.33 0.32 0.31 0.31 0.30 0.31 0.32 0.30 0.28 0.29 0.32", "r²SCAN, half a hole": "0.00 0.00 0.00 0.02 0.07 0.15 0.28 0.43 0.54 0.72 1.04 1.27 1.07 0.73 0.65 0.70 0.69 0.71 0.81 0.87 0.75 0.61 0.59 0.59 0.59 0.68 0.78 0.77 0.62 0.48 0.42 0.40 0.38 0.36 0.37 0.38 0.35 0.31 0.30 0.32 0.37", "LAK, whole hole": "0.00 0.00 0.00 0.01 0.04 0.12 0.25 0.41 0.58 0.73 0.94 1.07 0.92 0.62 0.48 0.53 0.56 0.59 0.62 0.64 0.61 0.50 0.45 0.46 0.47 0.50 0.58 0.58 0.50 0.39 0.33 0.32 0.32 0.32 0.31 0.32 0.32 0.31 0.29 0.29 0.32"}, "peaks_in_eV_(and_Mb)": {"r²SCAN, whole hole": "533.5 (1.08), 537.6 (0.68), 541.2 (0.62)", "r²SCAN, half a hole": "533.5 (1.27), 537.4 (0.87), 541.2 (0.80)", "LAK, whole hole": "533.5 (1.07), 537.6 (0.64), 541.3 (0.60)"}, "edge_eV": {"r²SCAN, whole hole": 531.11, "r²SCAN, half a hole": 530.9, "LAK, whole hole": 531.01}, "mean_energy_eV": {"r²SCAN, whole hole": 538.07, "r²SCAN, half a hole": 538.14, "LAK, whole hole": 538.05}}, "change_from_the_perfect_film_eV": {"edge": {"r²SCAN, whole hole": -0.26, "r²SCAN, half a hole": -0.36, "LAK, whole hole": -0.33}, "mean energy": {"r²SCAN, whole hole": -0.22, "r²SCAN, half a hole": -0.23, "LAK, whole hole": -0.22}}, "run_times": ["r²SCAN ground state, with core levels and field gradients, in VASP, 2 runs (173 to 174 atoms): 448 to 468 s each on 16 vCPUs (Intel Xeon).", "r²SCAN single point with a core hole, and its absorption at that density, in VASP, 2 runs (173 to 174 atoms): 2,833 to 3,063 s each on 16 vCPUs (AMD EPYC, Intel Xeon).", "r²SCAN single point with half a core hole, and its absorption at that density, in VASP, 2 runs (173 to 174 atoms): 1,486 to 1,997 s each on 16 vCPUs (AMD EPYC, Intel Xeon).", "LAK single point with a core hole, and its absorption at that density, in VASP, 2 runs (173 to 174 atoms): 2,120 to 2,411 s each on 16 vCPUs (AMD EPYC, Intel Xeon).", "LAK ground state, with core levels and field gradients, in VASP, 2 runs (173 to 174 atoms): 788 to 1,020 s each on 16 vCPUs (AMD EPYC, Intel Xeon)."]}